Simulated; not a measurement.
{"material": "amorphous Si₈₂Zr₁₈ oxide", "family": "silicate glasses and oxynitrides", "design": {"base": "Si", "second": "Zr", "second_percent": 18, "third": null, "third_percent": 0, "fourth": null, "fourth_percent": 0, "nitrogen": 0}, "nominal_atomic_percent": {"O": 66.67, "Si": 27.33, "Zr": 6.0}, "method": "One cell of this glass, which learned potentials quenched from the melt and DFT then relaxed. One cell's values scatter about the glass's. Springs kept the hot anions from pairing. So fast a quench leaves more disorder than a real glass has, and the composition may really crystallise or unmix. VASP then calculated the cells in r²SCAN+rVV10 at one k-point, without spin. A cell counts as relaxed if no force is over 0.15 eV/Å. A learned potential proposes how the ions follow a strain or a field, and directions in which it slides are pinned. That can leave one cell's modulus a fifth too high. The moduli are Voigt's averages, an upper bound. Neighbours are counted within 1.32 times the cation's usual distance to its three nearest anions, and their means are over the cations. The mean bond length averages each kind of bond's median. The formation energy is from the elements' crystals and molecules, whose runs had their own cutoff and k-meshes, with no correction. The electrons' responses are plain r²SCAN's. The spectrum is of independent electrons on a finer mesh, with the empty bands raised by HSE06's shift. Tauc's line is fitted where α is 30,000 to 200,000 per cm, and no gap is given where it ends well below the cells' lowest transitions. The index is at 633 nm, from ε∞ in a finite field, with that spectrum's dispersion.", "check_against_measurements": {"summary": "Against measurements on dense films and bulk glasses of oxides and oxynitrides, this method's mean error, and its root-mean-square error in a change, were: density 1% low and 5% (45 cases); Young's modulus 18% low and 21% (29 cases); index 1% high and 3% (34 cases); dielectric constant κ 3% low and 37% (76 cases); Tauc gap 13% low and 23% (31 cases, and 1 with no value). Over amorphous materials of all sorts, they were 1% high and 2% for 50 bond lengths, and 1% high and 13% for 53 coordination numbers. No formation energy or thermal conductivity was compared.", "properties": {"density": {"bar": "met", "least_change_taken_as_resolved": "12%"}, "Young's modulus": {"bar": "missed, with an error in a change of 21% (23% among films), against a bar of 11% and 64% for predicting no change", "least_change_taken_as_resolved": "26%"}, "refractive index": {"bar": "missed, with an error in a change of 4.1% among films, against a bar of 3.5% and 19% for predicting no change", "least_change_taken_as_resolved": "7%"}, "dielectric constant κ": {"bar": "missed, with an error in a change of 37% (45% among films), against a bar of 15% and 90% for predicting no change", "least_change_taken_as_resolved": "45%"}, "Tauc gap": {"bar": "missed, with an error in a change of 23%, against a bar of 9% and 39% for predicting no change", "least_change_taken_as_resolved": "26%"}, "mean bond length": {"bar": "missed, with an error in a change of 2.7% among films, against a bar of 2% and 22% for predicting no change", "least_change_taken_as_resolved": "4%"}, "mean coordination number": {"bar": "missed, with an error in a change of 13% (15% among films), against a bar of 10% and 69% for predicting no change", "least_change_taken_as_resolved": "17%"}}}, "atoms_in_the_cell": {"O": 66, "Si": 27, "Zr": 6}, "density_g_per_cm3": 2.735, "youngs_modulus_gpa": 63.828, "mean_coordination": 4.152, "mean_bond_length_angstrom": 1.702, "formation_energy_ev_per_atom": -3.038, "static_dielectric_constant": 5.382, "refractive_index": 1.583, "tauc_gap_ev": 6.198, "bulk_modulus_gpa": 43.064, "shear_modulus_gpa": 25.471, "electronic_dielectric_constant": 2.468, "hse06_gap_between_levels_at_gamma_ev": 5.156, "failures": [], "structure_from_the_learned_potential": {"cubic_cell_side_angstrom": 11.292, "positions_angstrom": {"O": [[4.899, 4.596, 11.135], [4.977, 4.417, 2.528], [9.611, 0.582, 10.272], [0.089, 8.758, 10.706], [5.64, 6.713, 4.111], [2.657, 10.949, 4.965], [8.062, 0.969, 1.107], [4.991, 1.756, 3.724], [4.805, 11.03, 1.983], [11.123, 2.581, 8.318], [6.37, 9.22, 4.262], [1.297, 10.12, 2.885], [5.049, 2.22, 9.228], [5.227, 9.642, 11.052], [6.232, 4.488, 5.381], [8.745, 7.272, 7.979], [3.764, 8.612, 4.221], [2.618, 2.14, 7.912], [8.72, 9.407, 5.572], [0.565, 11.048, 9.043], [1.706, 3.772, 9.664], [0.472, 1.044, 4.088], [7.72, 6.518, 5.767], [1.736, 6.642, 10.439], [4.624, 9.527, 6.411], [11.12, 7.623, 1.824], [7.158, 9.917, 1.542], [2.686, 1.103, 2.751], [7.521, 2.437, 10.28], [9.761, 5.465, 2.778], [7.47, 8.557, 10.363], [0.027, 8.92, 5.191], [0.107, 7.599, 8.478], [1.296, 4.159, 7.007], [9.258, 4.697, 7.177], [10.1, 6.988, 5.935], [5.288, 6.752, 6.667], [9.512, 7.066, 10.312], [6.302, 4.46, 8.957], [7.02, 6.059, 10.871], [6.811, 10.971, 6.142], [4.865, 6.685, 9.423], [9.628, 0.559, 7.646], [7.405, 2.433, 7.699], [3.208, 0.207, 9.515], [9.844, 2.656, 2.73], [8.456, 7.271, 1.334], [9.771, 10.381, 1.766], [9.258, 7.913, 3.605], [9.64, 9.565, 8.874], [2.67, 6.299, 7.363], [3.409, 4.33, 5.431], [4.695, 0.599, 7.368], [0.401, 3.754, 3.667], [9.959, 2.409, 5.375], [2.754, 4.309, 1.211], [4.453, 2.258, 1.156], [8.031, 11.164, 3.665], [5.873, 9.643, 8.467], [1.412, 6.101, 5.232], [5.144, 8.382, 2.072], [11.122, 4.291, 0.949], [2.405, 8.777, 6.54], [7.124, 11.203, 10.094], [2.31, 9.017, 9.347], [1.637, 10.632, 0.181]], "Si": [[3.864, 1.342, 8.557], [10.836, 2.369, 4.046], [10.213, 11.119, 8.927], [10.596, 4.11, 2.457], [3.29, 9.558, 5.434], [8.122, 1.013, 10.776], [6.465, 9.755, 10.008], [6.214, 6.093, 5.505], [4.308, 3.889, 1.157], [5.247, 8.213, 3.674], [1.33, 3.103, 8.242], [9.718, 7.029, 2.328], [4.256, 1.196, 2.379], [9.788, 7.975, 8.992], [5.746, 5.476, 10.083], [1.892, 10.621, 9.902], [8.302, 10.959, 2.055], [9.814, 8.379, 5.013], [1.748, 0.142, 3.659], [2.274, 5.129, 6.198], [7.499, 10.211, 4.872], [6.564, 2.847, 8.992], [8.909, 6.176, 6.796], [5.563, 9.769, 1.344], [5.606, 10.608, 7.134], [1.127, 7.966, 9.827], [8.088, 7.227, 11.072]], "Zr": [[1.412, 4.838, 11.229], [9.41, 2.55, 7.238], [0.842, 7.538, 6.398], [0.218, 9.576, 1.315], [4.099, 7.621, 7.875], [4.857, 3.641, 4.302]]}}, "structure_relaxed_by_dft": {"cubic_cell_side_angstrom": 11.276, "positions_angstrom": {"O": [[4.882, 4.598, 11.137], [4.964, 4.378, 2.556], [9.611, 0.605, 10.256], [0.077, 8.732, 10.679], [5.635, 6.69, 4.096], [2.654, 10.943, 4.964], [8.057, 0.974, 1.107], [5.009, 1.7, 3.702], [4.764, 10.986, 1.955], [11.096, 2.588, 8.332], [6.353, 9.205, 4.246], [1.287, 10.103, 2.897], [5.04, 2.217, 9.241], [5.228, 9.617, 11.007], [6.244, 4.468, 5.392], [8.748, 7.287, 7.955], [3.757, 8.593, 4.218], [2.608, 2.147, 7.919], [8.692, 9.392, 5.574], [0.573, 11.039, 9.025], [1.701, 3.79, 9.665], [0.466, 1.05, 4.098], [7.71, 6.518, 5.753], [1.755, 6.633, 10.424], [4.614, 9.53, 6.407], [11.129, 7.572, 1.803], [7.138, 9.902, 1.523], [2.672, 1.107, 2.743], [7.519, 2.461, 10.277], [9.725, 5.463, 2.799], [7.485, 8.551, 10.331], [0.036, 8.93, 5.21], [0.119, 7.582, 8.463], [1.286, 4.16, 7.0], [9.244, 4.7, 7.182], [10.092, 6.976, 5.908], [5.281, 6.746, 6.651], [9.503, 7.027, 10.284], [6.273, 4.465, 8.945], [7.006, 6.055, 10.859], [6.789, 10.99, 6.1], [4.848, 6.694, 9.42], [9.61, 0.56, 7.626], [7.375, 2.42, 7.696], [3.209, 0.204, 9.508], [9.81, 2.647, 2.736], [8.455, 7.278, 1.326], [9.758, 10.345, 1.742], [9.277, 7.94, 3.586], [9.636, 9.563, 8.873], [2.674, 6.283, 7.352], [3.427, 4.303, 5.441], [4.684, 0.613, 7.36], [0.384, 3.757, 3.671], [9.931, 2.416, 5.378], [2.735, 4.284, 1.233], [4.442, 2.242, 1.137], [8.031, 11.143, 3.649], [5.898, 9.649, 8.435], [1.434, 6.086, 5.201], [5.131, 8.351, 2.054], [11.073, 4.29, 0.952], [2.407, 8.752, 6.532], [7.126, 11.204, 10.077], [2.311, 9.005, 9.326], [1.638, 10.598, 0.187]], "Si": [[3.857, 1.347, 8.558], [10.81, 2.369, 4.05], [10.206, 11.114, 8.913], [10.555, 4.107, 2.466], [3.282, 9.547, 5.426], [8.121, 1.031, 10.762], [6.478, 9.75, 9.978], [6.206, 6.076, 5.493], [4.296, 3.873, 1.17], [5.236, 8.189, 3.659], [1.32, 3.113, 8.244], [9.71, 7.019, 2.324], [4.243, 1.176, 2.359], [9.786, 7.972, 8.988], [5.722, 5.479, 10.078], [1.895, 10.601, 9.887], [8.289, 10.934, 2.039], [9.807, 8.387, 5.01], [1.739, 0.149, 3.662], [2.284, 5.114, 6.188], [7.482, 10.196, 4.854], [6.546, 2.854, 8.995], [8.9, 6.179, 6.782], [5.543, 9.737, 1.321], [5.605, 10.614, 7.112], [1.132, 7.948, 9.808], [8.082, 7.214, 11.051]], "Zr": [[1.397, 4.842, 11.242], [9.386, 2.555, 7.242], [0.843, 7.512, 6.377], [0.232, 9.54, 1.318], [4.095, 7.627, 7.859], [4.884, 3.578, 4.322]]}}, "run_times": ["melt and quench on the learned potential PET-MAD-S 1.6, 4 runs (99 atoms): 9,309 to 10,165 s each on 4 vCPUs (AMD EPYC).", "r²SCAN+rVV10 relaxation in VASP, 6 runs (99 to 102 atoms): 240 to 443 s each on 16 vCPUs (AMD EPYC, Intel Xeon).", "r²SCAN response to a field in VASP, 4 runs (99 atoms): 1,255 to 1,680 s each on 16 vCPUs (AMD EPYC, Intel Xeon).", "r²SCAN response to a field in VASP (again, by damped steps, as the Born charges had missed their sum rule), 3 runs (99 atoms): 1,041 to 1,301 s each on 16 vCPUs (Intel Xeon).", "r²SCAN+rVV10 force constants in VASP, 4 runs (99 atoms): 259 to 692 s each on 16 vCPUs (AMD EPYC, Intel Xeon).", "r²SCAN+rVV10 elastic constants in VASP, 6 runs (99 to 102 atoms): 603 to 1,055 s each on 16 vCPUs (AMD EPYC, Intel Xeon).", "HSE06 levels in VASP, 4 runs (99 atoms): 132 to 212 s each on 16 vCPUs (AMD EPYC, Intel Xeon).", "r²SCAN optical spectrum in VASP, 4 runs (99 atoms): 430 to 635 s each on 16 vCPUs (Intel Xeon).", "melt and quench on the learned potential PET-MAD-S 1.6 (with VASP's single points, to correct its pressure), 2 runs (99 to 102 atoms): 5,628 to 7,734 s each on 4 vCPUs (AMD EPYC)."]}